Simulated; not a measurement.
{"formula": "ScMoGe", "space_group": "Pnma", "property": "orbital make-up of the electronic states", "method": {"name": "r²SCAN, with Löwdin's projections of the states", "program": "our DFT code", "known_error": "In our tests on 61 crystals, our DFT code and VASP agreed within 0.05 eV on a centre and 1 point on a share nine times in ten, but another choice of orbitals often changes a share by 10 to 60% of itself, and typically moves a centre by 0.1 eV, or by 0.3 for an early metal's d and 0.7 for a metal's p."}, "notes": ["Our DFT code projects the states on free atoms' orbitals, made orthogonal by Löwdin's method, and our own script averages over energy, so counts and shares are approximate.", "A shell's centre is the mean energy of the middle 80% of its filled states, over all its element's atoms, and its marks are the means around their 10% and 90% points. Its count includes its share of the bonds, so a formally empty shell has one too.", "Energies are from the Fermi level, and states are counted down to −17 eV. A shell may have gaps between its marks, so its centre is a mean and needn't be a level. Weight in a distant band can pull a mark far out, and the centre too.", "Densities of states are of both spins, and are converged to about 5%, except beside narrow peaks and in dips. Those at the Fermi level are averaged over about 0.1 eV, so beside a steep edge they take in its tail.", "The rest of the states lies in shells that aren't named, such as most elements' outer s, or in no orbital, as between the atoms. Most metals' empty p shells aren't projected on, so their neighbours' counts and shares take in part of that weight.", "The d shell of Sc is wide enough to take in part of the neighbours' states, so its weight in the filled states and at the Fermi level can be too high."], "values": {"filled_shells": {"Sc 3d": {"electrons_per_atom": 1.9, "centre_eV": -1.65, "lower_mark_eV": -5.5, "upper_mark_eV": -0.3}, "Mo 4d": {"electrons_per_atom": 5.3, "centre_eV": -2.15, "lower_mark_eV": -4.6, "upper_mark_eV": -0.6}, "Ge 4s": {"electrons_per_atom": 1.3, "centre_eV": -9.05, "lower_mark_eV": -9.8, "upper_mark_eV": -6.3}, "Ge 4p": {"electrons_per_atom": 3.1, "centre_eV": -2.92, "lower_mark_eV": -4.6, "upper_mark_eV": -1.0}}, "states_at_the_fermi_level_per_eV_per_atom": 0.45, "mean_states_per_eV_per_atom_in_ranges_from_the_fermi_level": {"−1.5 to 0 eV": 0.81, "−0.3 to 0 eV": 0.57, "0 to 0.3 eV": 0.39, "0 to 1.5 eV": 0.5}, "shares_at_the_fermi_level_percent": {"Mo 4d": 49, "Sc 3d": 37, "Ge 4p": 7, "the rest": 6}, "states_at_the_fermi_level_per_eV_per_atom_of_its_element": {"Sc 3d": 0.5, "Mo 4d": 0.66, "Ge 4s": 0.007, "Ge 4p": 0.1}}, "structure": {"cell": {"a": 7.077, "b": 3.567, "c": 8.305}, "sites": [["Sc", "4c", 0.05, 0.25, 0.1651], ["Mo", "4c", 0.1206, 0.25, 0.5555], ["Ge", "4c", 0.2491, 0.25, 0.8594]], "relaxed_in": "r²SCAN", "starting_structure": "a calculated one from the Open Quantum Materials Database"}, "ground_state": {"method": "r²SCAN", "program": "our DFT code", "energy_above_hull_meV_per_atom": 0, "magnetic_order": "none"}, "notes_on_the_results": {"notes": ["Within 1.5 eV of the Fermi level the density of states, per eV and atom and averaged over about 0.1 eV, is highest (1.05) at −1.15 eV. Within 1.5 eV of the Fermi level it is lowest (0.22) at +0.50 eV."]}, "run_times": {"this_property": ["Our DFT code, r²SCAN single point with density of states (12 atoms, 250 k-points, 1,440-point k-mesh for the density of states): 35 s on 16 vCPUs (AMD EPYC)."]}}